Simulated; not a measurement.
{"formula": "K3PmY2Se6", "space_group": "C2/m", "property": "band gap", "method": {"name": "HSE06, without phonons or spin–orbit coupling", "program": "our DFT code", "known_error": "In our tests on six semiconductors with 4f electrons in the core, HSE06's gap was narrower than the measured one, mostly an edge of absorption, by 0.35 eV on average and by up to 0.6."}, "notes": ["HSE06's band edges were sought on its k-mesh, at points where the ground state's bands lie at or near their edges, and where its own levels pointed to a narrower gap. So a place that symmetry doesn't fix is usually taken from those bands, and is only rough.", "Real 4f levels can lie within the gap, and absorb light below it.", "Coordinates of k are in the reciprocal axes of the conventional cell.", "The remaining notes are on the crystal's structure and ground state.", "Pm is calculated as trivalent, with its 4f electrons held in the core, so their moment and levels are left out. Its PAW file is pslibrary's, regenerated with an added f projector that was set by agreement with VASP."], "structure": {"cell": {"a": 7.297, "b": 12.64, "c": 7.941, "beta": 107.85}, "sites": [["K", "2a", 0, 0, 0], ["K", "4g", 0, 0.3347, 0], ["Pm", "2d", 0, 0.5, 0.5], ["Y", "4h", 0, 0.1669, 0.5], ["Se", "4i", 0.2305, 0, 0.7094], ["Se", "8j", 0.2397, 0.3304, 0.7098]], "relaxed_in": "r²SCAN+rVV10", "starting_structure": "a calculated one from the Alexandria database"}, "values": {"band_gap_eV": 2.72, "gap_type": "indirect", "valence_top_at": "Γ", "conduction_bottom_at": "zone-boundary point k = (0, 1, 0)", "least_direct_gap_eV": 3.21, "least_direct_gap_at": "near k = (0, 0.85, 0)"}, "ground_state": {"method": "r²SCAN+rVV10", "program": "our DFT code", "energy_above_hull_meV_per_atom": 2, "band_gap_eV": 2.24, "magnetic_order_without_4f_moments": "none"}, "run_times": {"this_property": ["Our DFT code, HSE06 single point with band energies (12 atoms, 30 k-points, bands at 6 k-points): 10 min on 16 vCPUs (Intel Xeon)."]}}